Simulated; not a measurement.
{"formula": "Li2MnSnCl6", "space_group": "R3", "property": "relaxed structure and formation energy", "method": {"name": "r²SCAN+U (U = 1.7 eV on Mn)", "program": "dft", "known_error": "On oxides and halides with a U in our tests, it missed measured formation enthalpies by 0.03 eV per atom and volumes by 1% on average. Its competing phases and elements may have used any of our builds. Put on one zero, their energies agreed within 0.13 meV per atom in nine of ten, but about one magnetic run in fifty ended in another state."}, "notes": ["A learned potential took the relaxation's first steps, and DFT finished it. No distortion of lower symmetry was looked for, except any that an order of spins or orbitals brings, so the crystal may be unstable against one.", "The values with spin–orbit coupling rest on a further run, with no atom moved and the spins started along c. All the others leave it out.", "The hull is built from a list of measured and predicted phases of these elements, in the same method. Most of those were relaxed by a learned potential and then loosely by DFT, which in a few left the potential's cell as it was.", "The energies of the metals with a U, and of O₂, F₂ and Cl₂, each have a shift that is fitted to measured formation enthalpies.", "A label such as Li1 counts that element's sites, in the structure's order.", "The formation energy is relative to bcc Li, Mn's fitted energy, grey Sn and Cl₂'s fitted energy.", "Our list of phases has no other structure of this formula, so none was compared.", "Its gap is called direct or indirect in the zone of the magnetic cell, which is twice as large as the crystal's primitive cell and folds its bands.", "In our tests on five chlorides and bromides, the gap in r²SCAN with a U was up to 1.5 eV too narrow.", "r²SCAN+U can choose the wrong magnetic order, or give one to a crystal that really has none."], "values": {"formation_energy_eV_per_atom": -1.616, "energy_above_hull_meV_per_atom": 40, "band_gap_eV": 3.66, "gap_is_direct": false, "least_direct_gap_eV": 3.78, "density_g_per_cm3": 2.94, "volume_Å3_per_atom": 22.63, "magnetic_order": "antiferromagnetic", "kind_of_order_is_decided_in_this_method": true, "net_moment_μB_per_formula_unit": 0.0, "formation_energy_with_spin_orbit_eV_per_atom": -1.613, "band_gap_with_spin_orbit_eV": 3.59, "dimensions_of_bonding": 3, "is_polar": true, "nearest_neighbours_Å": {"Li–Cl": 2.46, "Mn–Cl": 2.55, "Sn–Cl": 2.81}, "neighbours": {"Li1": "6 Cl (3 at 2.46 and 3 at 2.74 Å) [LiCl₆ octahedron, uneven bonds, angles 83 to 98°]", "Li2": "6 Cl (3 at 2.53 and 3 at 2.71 Å) [LiCl₆ octahedron, angles 78 to 98°]", "Mn": "6 Cl (3 at 2.55 and 3 at 2.58 Å) [MnCl₆ octahedron, angles 83 to 99°]", "Sn": "6 Cl (3 at 2.81 and 3 at 2.87 Å) [SnCl₆ octahedron, angles 81 to 103°]", "Cl1": "2 Li at 2.53 and 2.74 Å, 1 Mn at 2.55 Å and 1 Sn at 2.87 Å", "Cl2": "2 Li at 2.46 and 2.71 Å, 1 Mn at 2.58 Å and 1 Sn at 2.81 Å"}, "shortest_distances_of_other_pairs_Å": {"Li–Mn": 3.54, "Li–Sn": 3.58}, "lowest_mixture_of_other_formulas": [{"formula": "Li2MnCl4", "space_group": "Imma", "share_of_atoms": 0.7, "formation_energy_eV_per_atom": -1.883, "structure_is_from": "the Materials Project"}, {"formula": "SnCl2", "space_group": "Pnma", "share_of_atoms": 0.3, "formation_energy_eV_per_atom": -1.127, "structure_is_from": "the Materials Project"}], "energy_above_that_mixture_meV_per_atom": 40}, "structure": {"cell": {"a": 6.596, "c": 18.017}, "sites": [["Li", "3a", 0, 0, 0], ["Li", "3a", 0, 0, 0.4956], ["Mn", "3a", 0, 0, 0.6922], ["Sn", "3a", 0, 0, 0.199], ["Cl", "9b", 0.0058, 0.341, 0.7604], ["Cl", "9b", 0.0166, 0.6238, 0.2662]], "relaxed_in": "r²SCAN+U (U = 1.7 eV on Mn)", "before_relaxation": {"source": "a calculated one from the Alexandria database", "space_group": "R3", "cell": {"a": 6.631, "c": 18.203}, "sites": [["Li", "3a", 0, 0, 0], ["Li", "3a", 0, 0, 0.4966], ["Mn", "3a", 0, 0, 0.6922], ["Sn", "3a", 0, 0, 0.1975], ["Cl", "9b", 0.006, 0.3366, 0.7607], ["Cl", "9b", 0.0201, 0.6297, 0.2678]]}}, "notes_on_the_results": {"notes": ["The lowest orders that were compared lie within 1 meV per magnetic atom of each other, so in this method the crystal would order only below about 10 K, if at all, unless other pairs of spins couple more strongly.", "Through its 6 Cl, Li1 shares a face with 1 Sn, edges with 3 Mn, and corners with 6 Li (Li–Cl–Li 131 to 143°) and 3 Sn. Through its 6 Cl, Li2 shares a face with 1 Mn, edges with 3 Sn, and corners with 6 Li (Li–Cl–Li 131 to 143°) and 3 Mn. Through its 6 Cl, Mn shares a face with 1 Li, edges with 3 Li, and corners with 3 Li and 6 Sn. Through its 6 Cl, Sn shares a face with 1 Li, edges with 3 Li, and corners with 3 Li and 6 Mn.", "Occupations of the d shells' natural orbitals, out of 1 for each spin, with U = 1.7 eV on Mn: Mn, majority 1.00 × 3, 0.99 × 2 and minority 0.09 × 2, 0.02 × 3."]}, "run_times": {"relaxation_and_ground_state": ["The learned potential PET-OMat, first guess at the structure, which DFT may not use (10 atoms): 6 s on 4 vCPUs (AMD EPYC).", "r²SCAN+U single point, 4 runs (spin-polarised): from 14 s (10 atoms, 4×4×4 k-mesh, light settings) to 27 s (10 atoms, 50 k-points) on 4 vCPUs (Intel Xeon), summing to 71 s.", "r²SCAN+U single point, 4 runs (spin-polarised): from 6 s (10 atoms, 200 k-points) to 41 s (20 atoms, 100 k-points) on 16 vCPUs, summing to 69 s.", "r²SCAN+U relaxation (10 atoms, 50 k-points, spin-polarised, 6 steps): 11 s on 16 vCPUs (Intel Xeon).", "r²SCAN+U single point with band energies, 3 runs (20 atoms, spin-polarised): from 19 s (18 k-points, bands at 14 k-points) to 38 s (100 k-points, bands at 15 k-points) on 16 vCPUs, summing to 91 s.", "r²SCAN+U+SOC single point with band energies (20 atoms, 18 k-points, bands at 14 k-points): 60 s on 16 vCPUs (Intel Xeon).", "Together these used 67 vCPU-minutes."]}}